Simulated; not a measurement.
{"formula": "MgO", "crystal": "MgO", "space_group": "Fm-3m", "property": "how much a point defect lowers the lattice thermal conductivity", "of": {"defect": "Fe on Mg's site", "site": "4a (0, 0, 0)", "charge": -1, "unpaired_electrons": 3, "masses_amu": {"Fe": 55.8, "Mg": 24.3}, "1e20_per_cm3_as_percent_of_the_atoms": 0.092}, "method": {"programs": "VASP 6.6.1, with our own scripts for the relaxations and force constants", "steps": ["The defect's spin and starting structure were taken from a separate search of ours in VASP, among several structures. By that search's energies in r²SCAN, set against HSE06's band edges, this is its stable charge for Fermi levels from 5.99 to 6.54 eV above the valence-band top, in a gap of 6.54 eV.", "The aim was to relax it in r²SCAN in supercells of 64 and 216 sites, and in HSE06 and PBEsol in 64, in a uniform background charge, and to take its force constants from moving the nearby atoms by ±0.02 Å, for its scattering of phonons. The runs have a cutoff of 420 eV and one k-point, away from Γ, but for r²SCAN's relaxation in the small supercell, which has 4 symmetric ones."], "sites_in_the_supercells": {"small": 64, "large": 216}}, "no_result": "No steady minimum was found in r²SCAN, in the large supercell. The last of the 3 structures whose force constants were calculated had another state of the electrons when it was calculated again from fresh orbitals.", "structure": {"host": {"cell_in_Å": {"r²SCAN": {"a": 4.193}, "HSE06": {"a": 4.197}, "PBEsol": {"a": 4.208}}, "sites_in_r²SCAN": [["Mg", "4a", 0.0, 0.0, 0.0], ["O", "4b", 0.5, 0.5, 0.5]], "starting_structure": "a measured one from the Crystallography Open Database"}}, "notes": ["VASP prints its BRMIX warning once in a charged cell's first, rough run, since that starts from neutral atoms' density. That one is harmless."], "run_times": ["r²SCAN relaxation in VASP, 28 runs (64 to 216 atoms): 911 to 7,724 s each on 32 vCPUs (AMD EPYC, Intel Xeon).", "r²SCAN relaxation in VASP (64 atoms): 163 s on 16 vCPUs (Intel Xeon).", "r²SCAN force constants in VASP, 4 runs (64 atoms): 751 to 3,301 s each on 16 vCPUs (AMD EPYC, Intel Xeon).", "the change in the force constants, and the supercell's stability, 4 runs: 1 to 2 s each on 4 vCPUs (AMD EPYC, Intel Xeon).", "r²SCAN force constants in VASP, 6 runs (216 atoms): 3,720 to 13,240 s each on 32 vCPUs (AMD EPYC, Intel Xeon).", "HSE06 relaxation in VASP, 3 runs (64 atoms): 2,116 to 3,178 s each on 16 vCPUs (Intel Xeon).", "HSE06 single point, with the orbitals' phases, in VASP (64 atoms): 2,010 s on 16 vCPUs (AMD EPYC).", "HSE06 force constants in VASP (64 atoms): 17,987 s on 16 vCPUs (AMD EPYC).", "PBEsol relaxation in VASP, 4 runs (64 atoms): 124 to 251 s each on 16 vCPUs (AMD EPYC, Intel Xeon).", "PBEsol force constants in VASP, 3 runs (64 atoms): 592 to 1,073 s each on 16 vCPUs (AMD EPYC)."]}